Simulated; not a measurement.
{"formula": "InGa4S7", "space_group": "Pmn2_1", "property": "relaxed structure and formation energy", "method": {"name": "r²SCAN+rVV10", "program": "dft"}, "notes": ["A learned potential took the relaxation's first steps, and DFT finished it. No distortion of lower symmetry was looked for, except any that an order of spins or orbitals brings, so the crystal may be unstable against one.", "The hull is built from a list of measured and predicted phases of these elements, in the same method. Most of those were relaxed by a learned potential and then loosely by DFT, which in a few left the potential's cell as it was.", "A label such as Ga1 counts that element's sites, in the structure's order.", "The formation energy is relative to fcc In, α-Ga and orthorhombic S₈.", "Our list of phases has no other structure of this formula, so none was compared.", "Its gap is called direct or indirect in the zone of the magnetic cell, which is twice as large as the crystal's primitive cell and folds its bands.", "r²SCAN+rVV10 can choose the wrong magnetic order, or give one to a crystal that really has none."], "caution": "Some of these results are doubtful; see the notes after them.", "structure": {"cell": {"a": 14.892, "b": 6.299, "c": 5.989}, "sites": [["In", "2a", 0, 0.0518, 0], ["Ga", "4b", 0.1234, 0.3447, 0.4802], ["Ga", "4b", 0.2442, 0.8215, 0.4873], ["S", "2a", 0, 0.1445, 0.5688], ["S", "4b", 0.1179, 0.6756, 0.6042], ["S", "4b", 0.1236, 0.3301, 0.0949], ["S", "4b", 0.2522, 0.1721, 0.5986]], "relaxed_in": "r²SCAN+rVV10", "before_relaxation": {"source": "a calculated one from the Alexandria database", "space_group": "Pmn2_1", "cell": {"a": 15.228, "b": 6.447, "c": 6.117}, "sites": [["In", "2a", 0, 0.0705, 0], ["Ga", "4b", 0.1243, 0.344, 0.4858], ["Ga", "4b", 0.2436, 0.8212, 0.4942], ["S", "2a", 0, 0.1504, 0.5697], ["S", "4b", 0.1196, 0.6714, 0.6062], ["S", "4b", 0.1266, 0.3314, 0.104], ["S", "4b", 0.2497, 0.1672, 0.6081]]}}, "values": {"formation_energy_eV_per_atom": -0.72, "energy_above_hull_meV_per_atom": 83, "cohesive_energy_eV_per_atom": 3.75, "band_gap_eV": 0.89, "gap_is_direct": false, "least_direct_gap_eV": 0.93, "density_g_per_cm3": 3.65, "volume_Å3_per_atom": 23.41, "magnetic_order": "antiferromagnetic", "kind_of_order_is_decided_in_this_method": true, "net_moment_μB_per_formula_unit": 0.0, "dimensions_of_bonding": 3, "is_polar": true, "nearest_neighbours_Å": {"Ga–S": 2.21, "In–S": 2.6}, "neighbours": {"In": "3 S (2 at 2.60 and 1 at 2.65 Å) [InS₃ trigonal pyramid]", "Ga1 and Ga2": "4 S at 2.21 to 2.33 Å [GaS₄ tetrahedron, angles 102 to 118°]", "S1 and S3": "2 Ga at 2.28 to 2.31 Å (107° apart) and 1 In at 2.60 to 2.65 Å", "S2": "2 Ga at 2.21 Å (105° apart)", "S4": "3 Ga (1 at 2.31, 1 at 2.32 and 1 at 2.33 Å)"}, "shortest_distances_of_other_pairs_Å": {"Ga–Ga": 3.5, "In–Ga": 3.88}, "lowest_mixture_of_other_formulas": [{"formula": "Ga2S3", "space_group": "Cc", "share_of_atoms": 0.417, "formation_energy_eV_per_atom": -0.816, "structure_is_from": "the Materials Project"}, {"formula": "InGaS3", "space_group": "Cmc2_1", "share_of_atoms": 0.417, "formation_energy_eV_per_atom": -0.803, "structure_is_from": "the Materials Project"}, {"formula": "GaS", "space_group": "P6_3/mmc", "share_of_atoms": 0.167, "formation_energy_eV_per_atom": -0.774, "structure_is_from": "the Materials Project"}], "energy_above_that_mixture_meV_per_atom": 83}, "notes_on_the_results": {"notes": ["Through its 3 S, In shares corners with 6 Ga. Through its 4 S, Ga1 shares corners with 2 In and 5 Ga (Ga–S–Ga 105 to 109°). Through its 4 S, Ga2 shares corners with 1 In and 6 Ga (Ga–S–Ga 105 to 109°).", "Where a spin is spread over several atoms, as here, the gap in r²SCAN+rVV10 was typically about half of HSE06's in our tests."], "on_the_method": {"known_error": "On compounds with a large volume per atom in our tests, it missed measured formation enthalpies by 0.06 eV per atom and volumes by 1.7% on average. Its competing phases and elements may have used any of our builds. Put on one zero, their energies agreed within 0.13 meV per atom in nine of ten, but about one magnetic run in fifty ended in another state."}}, "run_times": {"relaxation_and_ground_state": ["The learned potential PET-MAD, first guess at the structure, which DFT may not use (24 atoms): 11 s on 4 vCPUs (AMD EPYC).", "r²SCAN+rVV10 single point, 15 runs (spin-polarised): from 11 s (24 atoms, 24 k-points, light settings) to 38 s (48 atoms, 40 k-points) on 16 vCPUs (AMD EPYC), summing to 4.7 min.", "r²SCAN+rVV10 single point (24 atoms, 24 k-points, light settings): 21 s on 4 vCPUs (AMD EPYC).", "r²SCAN+rVV10 relaxation (24 atoms, 32 k-points, spin-polarised, 6 steps): 29 s on 16 vCPUs (AMD EPYC).", "r²SCAN+rVV10 single point with band energies, 3 runs (48 atoms, 40 k-points, spin-polarised): from 71 s (bands at 7 k-points) to 3.3 min (bands at 58 k-points) on 16 vCPUs (AMD EPYC), summing to 6.0 min.", "Together these used 3.0 vCPU-hours."]}}